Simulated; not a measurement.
{"formula": "Na2MnZr2Te6", "space_group": "C2/m", "property": "magnetic ground state among collinear orders", "method": {"name": "r²SCAN+rVV10", "program": "dft", "known_error": "On insulators without a U in our tests, it told rightly whether a magnet has a net moment or is an antiferromagnet in 124 of 135, missed measured ordered moments by 0.4 μB on average, and gave an order to 9 of 22 that really have none. Its competing phases and elements may have used any of our builds. Put on one zero, their energies agreed within 0.13 meV per atom in nine of ten, but about one magnetic run in fifty ended in another state."}, "notes": ["The moments are spins alone, and a site's is that within a sphere whose radius is about 0.4 of its atom's shortest bond.", "The values with spin–orbit coupling rest on a further run, with no atom moved and the spins started along c. All the others leave it out.", "The ground state's band edges weren't searched for again with spin–orbit coupling, so its gap with that may be too wide. The ground state's two gaps alone don't show whether spin–orbit coupling has inverted the bands.", "Without a U, the gap in r²SCAN+rVV10 of a compound with moments on an open d shell can be several times too narrow.", "With spin–orbit coupling a gap in r²SCAN+rVV10 is usually too narrow, unless the bands are inverted, so it needn't be nearer the real one than the gap without."], "caution": "Some of these results are doubtful; see the notes after them.", "values": {"magnetic_order": "antiferromagnetic", "kind_of_order_is_decided_in_this_method": true, "net_moment_μB_per_formula_unit": 0.0, "site_moments_μB": {"Mn": [4.43, -4.43]}, "with_spin_orbit": {"sizes_of_spin_moments_μB": {"Mn": 4.43}}, "without_it_on_the_same_k_points": {"sizes_of_spin_moments_μB": {"Mn": 4.43}}, "list_of_orders": [{"order": "the ground state's order (spins opposed in all of the Mn–Mn pairs at 7.15 Å, half at 7.17 Å and all at 7.85 Å)", "energy_meV_per_magnetic_atom": -8.2}, {"order": "spins opposed in none of the Mn–Mn pairs at 7.15 Å, all at 7.17 Å and none at 7.85 Å", "energy_meV_per_magnetic_atom": -7.5}, {"order": "spins opposed in all of the Mn–Mn pairs at 7.15 Å, half at 7.17 Å and none at 7.85 Å", "energy_meV_per_magnetic_atom": -6.2}, {"order": "spins opposed in none of the Mn–Mn pairs at 7.15 Å, all at 7.17 Å and all at 7.85 Å", "energy_meV_per_magnetic_atom": -4.0}, {"order": "parallel spins", "energy_meV_per_magnetic_atom": 0}]}, "structure": {"cell": {"a": 7.146, "b": 12.432, "c": 7.848, "beta": 107.97}, "sites": [["Na", "4g", 0, 0.1663, 0], ["Mn", "2c", 0, 0, 0.5], ["Zr", "4h", 0, 0.3318, 0.5], ["Te", "4i", 0.2608, 0, 0.2775], ["Te", "8j", 0.2439, 0.1652, 0.7246]], "relaxed_in": "r²SCAN+rVV10", "starting_structure": "a calculated one from the Alexandria database"}, "ground_state": {"method": "r²SCAN+rVV10", "program": "dft", "energy_above_hull_meV_per_atom": 26}, "notes_on_the_results": {"notes": ["By their coarse meshes of k-points, the list's energies can be several meV off.", "Spins are opposed in all of the Mn–Mn pairs at 7.15 Å and in half at 7.17 Å. The spins form alternating (1 1 −1) layers, 5.4 Å apart. With its spins parallel, the net moment is 5.00 μB per formula unit, which counts the spin outside the spheres too.", "This is the lowest state found from six collinear starts. The list's distances and energies, per Mn, are from rougher runs with fewer k-points, on the structure relaxed from parallel spins. With the full k-points, and relaxed only where that promised a gain, this state lies 4.1 meV per Mn below parallel spins. Relaxing this order promised next to no gain, so its structure is the one to which the parallel start relaxed. The list leaves out further states, from +0.1 up."]}}